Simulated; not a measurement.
{"formula": "SrMg2As2", "space_group": "P-3m1", "property": "spin–orbit splittings at the band edges", "method": {"name": "r²SCAN with spin–orbit coupling", "program": "dft", "known_error": "In our tests on 11 semiconductors with no atom heavier than tellurium, r²SCAN's split-off energies were typically 5% under the measured ones (in Carrier and Wei, arXiv:cond-mat/0403409), while its gaps are usually too narrow, and its spin splittings have had only one test against measurement (Sakano et al., arXiv:1205.3005)."}, "notes": ["The bands, and so the gap, were made self-consistent with spin–orbit coupling, with no atom moved.", "The crystal has an inversion, which with time reversal keeps every level twofold, so no band's spins are split.", "The remaining notes are on the crystal's structure and ground state.", "The gap in r²SCAN+rVV10 is typically 20 to 30% too narrow, by our tests."], "structure": {"cell": {"a": 4.402, "c": 7.381}, "sites": [["Sr", "1a", 0, 0, 0], ["Mg", "2d", "1/3", "2/3", 0.3714], ["As", "2d", "1/3", "2/3", 0.7381]], "relaxed_in": "r²SCAN+rVV10", "starting_structure": "a calculated one from the Materials Project"}, "values": {"r²SCAN_gap_without_the_coupling_eV": 1.73, "r²SCAN_gap_with_the_coupling_eV": 1.64, "valence_top_at": "Γ", "conduction_bottom_at": "M", "valence_split_off_energy_eV": 0.28, "valence_spin_splitting_meV": 0, "valence_spin_splitting_coefficient_α_eV_Å": 0, "conduction_spin_splitting_meV": 0, "conduction_spin_splitting_coefficient_α_eV_Å": 0}, "ground_state": {"method": "r²SCAN+rVV10", "program": "dft", "energy_above_hull_meV_per_atom": 0, "magnetic_order": "none"}, "notes_on_the_results": {"notes": ["Without the coupling, the valence edge at Γ has three levels within 6.5 meV. With it, the second pair of levels there lies 5.5 meV lower than the first, and the third 285 meV lower. That fits one threefold level which the crystal field has split, with a split-off energy of 282 meV, though the levels' orbitals weren't examined.", "Without the coupling, the conduction edge isn't a threefold level that lies clear of the other bands, so it gets no split-off energy."]}, "run_times": {"this_property": ["r²SCAN single point, 2 runs (5 atoms): 3 s (75 k-points) and 7 s (375 k-points) on 4 vCPUs (AMD EPYC).", "r²SCAN single point with band energies, 2 runs (5 atoms, 75 k-points): 4 s (bands at 21 k-points) and 7 s (bands at 69 k-points) on 4 vCPUs (AMD EPYC).", "r²SCAN+SOC single point with band energies (5 atoms, 75 k-points, with a search for the band edges): 37 s on 16 vCPUs (AMD EPYC).", "Together these used 11 vCPU-minutes."]}}